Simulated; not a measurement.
{"formula": "BaRhGe3", "space_group": "I4mm", "property": "surface energy and work function", "of": {"face": "(1 0 0)", "termination": "BaRhGe3, with BaRhGe3 at 2.27 Å beneath it as cut"}, "method": {"name": "r²SCAN on a slab", "program": "dft", "known_error": "In our r²SCAN tests, work functions were 0.2 eV too low on average and up to 0.7 (37 faces of 16 crystals), and five elements' mean surface energies within 21% of measurement; compounds' are untested."}, "notes": ["The surface stress is rough: in our test on one face of a metal, it went from 0.8 to 1.9 N/m with the mesh and the thickness.", "The cut breaks 17.1 Ba–Ge (3.35 to 3.45 Å), 8.6 Ba–Rh (3.56 Å), 4.3 Ge–Ge (2.77 Å) and 4.3 Rh–Ge (2.50 Å) bonds per nm², for the two new faces together.", "The slab is bare and stoichiometric. A learned potential (PET-OMat) chose its cut and starting positions, from which r²SCAN relaxed it. A reconstruction may have been missed, and no other thickness was tried."], "values": {"surface_energy_J_per_m2": 0.82, "work_function_eV": 3.52, "tensile_surface_stress_averaged_over_directions_N_per_m": 1.3, "outer_atoms_move_out_from_slab_middle_A": {"Ge": {"least": -0.17, "greatest": -0.03}, "Ba": 0.12, "Rh": -0.17}}, "structure": {"cell": {"a": 4.54, "c": 10.292}, "sites": [["Ba", "2a", 0, 0, 0], ["Rh", "2a", 0, 0, 0.3497], ["Ge", "2a", 0, 0, 0.5938], ["Ge", "4b", 0, 0.5, 0.2481]], "relaxed_in": "r²SCAN", "starting_structure": "a calculated one from the Materials Project", "slab": {"atoms": 30, "thickness_A": 13.6, "surface_cell": {"a": 4.54, "b": 10.29, "gamma": 90.0}}}, "ground_state": {"method": "r²SCAN", "program": "dft", "energy_above_hull_meV_per_atom": 11, "magnetic_order": "none"}, "run_times": {"this_property": ["The learned potential PET-OMat, first guess at the structure, which DFT may not use (5 atoms): 8 s on 4 vCPUs (Intel Xeon).", "The learned potential PET-OMat, screening and relaxations of candidate slabs, 3 runs (at most 112 atoms): from 27 s (1 face) to 3.6 min (12 faces) on 16 vCPUs, summing to 4.8 min.", "r²SCAN relaxation in a fixed cell, 5 runs (cell with vacuum): from 21 s (15 atoms, 64 k-points, 5 steps) to 2.4 min (40 atoms, 30 k-points, 5 steps) on 16 vCPUs (AMD EPYC), summing to 5.3 min.", "r²SCAN single point, 7 runs: from 26 s (10 atoms, 1,053 k-points) to 4.8 min (40 atoms, 63 k-points, cell with vacuum) on 16 vCPUs, summing to 9.5 min.", "r²SCAN single point, 3 runs: from 46 s (15 atoms, 144 k-points, cell with vacuum) to 71 s (5 atoms, 2,304 k-points) on 4 vCPUs (AMD EPYC), summing to 2.9 min.", "Together these used 5.5 vCPU-hours.", "These runs were for 5 cuts of its faces together."]}}